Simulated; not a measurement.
{"formula": "InAlSe2", "space_group": "I4/mcm", "property": "plasma frequency and Fermi velocity", "method": {"name": "r²SCAN+rVV10", "program": "The DFT code and BoltzTraP2 26.3.1", "known_error": "In our tests on 28 metals, its plasma frequencies missed the measured ones by 13% in the median and were mostly too high, most of all in the magnets Fe and FeSn, at 1.7 and 2.6 times the measured."}, "notes": ["BoltzTraP2 interpolated the bands from 1765 irreducible k-points. The sums over the Fermi surface are at 300 K, without spin–orbit coupling. The plasma frequency is Drude's, unscreened. All electrons are taken to have one mean free path λ, which isn't calculated. Correlations that make electrons heavier are left out."], "values": {"plasma_frequency_eV": 1.56, "rms_fermi_velocity_1e5_m_per_s": 6.6, "resistivity_times_mean_free_path_1e-16_ohm_m2": 152, "lowest_plasma_frequency_eV": 1.02, "highest_plasma_frequency_eV": 2.28, "resistivity_times_mean_free_path_along_best_axis_1e-16_ohm_m2": 89.9, "resistivity_times_mean_free_path_along_worst_axis_1e-16_ohm_m2": 233}, "structure": {"cell": {"a": 8.172, "c": 6.008}, "sites": [["In", "4c", 0, 0, 0], ["Al", "4b", 0, 0.5, 0.25], ["Se", "8h", 0.1608, 0.6608, 0]], "relaxed_in": "r²SCAN+rVV10", "starting_structure": "a calculated one from the Open Quantum Materials Database"}, "ground_state": {"method": "r²SCAN+rVV10", "program": "dft", "energy_above_hull_meV_per_atom": 0, "magnetic_order": "none"}, "notes_on_the_results": {"notes": ["The plasma frequency is 1.02 eV in the ab plane and 2.28 along c, with a root mean square of 1.56. On their own k-mesh, these sums have 0.054 states per eV and atom at the Fermi level.", "The resistivity times λ is 233 × 10⁻¹⁶ Ω m² in the ab plane and 89.9 along c, with a harmonic mean of 152.", "The remaining notes are on the crystal's structure and ground state.", "An estimate puts this formula's other structure higher. It rests on a stored DFT result in the DFT code's r²SCAN, shifted by a fit to the scale of the DFT code's r²SCAN+rVV10. Only the shift depends on a structure that a learned potential relaxed."]}, "run_times": {"this_property": ["r²SCAN+rVV10 single point with band energies (8 atoms, 256 k-points, bands at 46 k-points): 16 s on 4 vCPUs (AMD EPYC).", "r²SCAN+rVV10 single point with band energies, 8 runs (8 atoms, 256 k-points): from 10 s (bands at 265 k-points) to 39 s (bands at 1,765 k-points) on 16 vCPUs (AMD EPYC), summing to 2.4 min.", "BoltzTraP2, band interpolation and Boltzmann transport, 5 runs (8 atoms, 2 bands): from 3 s (126 irreducible k-points) to 23 s (1,765 irreducible k-points) on 4 vCPUs, summing to 38 s.", "Together these used 42 vCPU-minutes."]}}